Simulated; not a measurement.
{"formula": "BaSnF6", "space_group": "R-3", "property": "vacancy", "of": {"defect": "Ba vacancy", "charge": 0}, "method": {"name": "r²SCAN supercell, relaxed in a fixed cell", "program": "dft", "known_error": "In 25 pure metals the vacancy's energy was 0.3 eV from the measured one on average and up to 1.1 eV off, and five vacancies other than O's in compounds with a gap were 0.2 to 1.1 eV too low; no alloy or metallic compound was checked, and of magnetic compounds only two oxides, whose O vacancies were 0.3 and 0.9 eV too high."}, "notes": ["It is in a supercell of 72 atoms that repeats every 10.5 Å.", "In the compound the chemical potential of Ba is at most its element's, and wherever it is lower, the vacancy costs less by as much.", "Only the neutral defect was calculated, though in a crystal with a gap a charged one may cost less.", "The values leave out spin–orbit coupling.", "The remaining notes are on the crystal's structure and ground state.", "The gap of a halide in r²SCAN is typically 25 to 35% too narrow, by our tests."], "caution": "Some of these results are doubtful; see the notes after them.", "structure": {"cell": {"a": 7.407, "c": 7.383}, "sites": [["Ba", "3a", 0, 0, 0], ["Sn", "3b", 0, 0, 0.5], ["F", "18f", 0.0669, 0.2346, 0.6657]], "relaxed_in": "r²SCAN", "starting_structure": "a calculated one from the Materials Project"}, "values": {"formation_energy_with_its_atom_put_in_its_element_eV": 16.42, "the_same_with_no_atom_moved_eV": 16.73, "element_as": "bcc Ba (space group Im-3m)", "change_of_net_moment_muB": 2.0}, "ground_state": {"method": "r²SCAN", "program": "dft", "energy_above_hull_meV_per_atom": 0, "magnetic_order": "none"}, "notes_on_the_results": {"notes": ["Relaxing moves the nearest atoms: 12 F by 0.14 Å outwards on average.", "The crystal's gap in r²SCAN is 6.38 eV, and the vacancy leaves 2.0 empty states about 0.1 eV above the valence band.", "Many real oxides, nitrides and halides trap a hole on one or two anions beside a cation's vacancy, and a functional without exact exchange tends to spread it. So such a vacancy's empty levels may lie much deeper in the gap, and nothing here shows that it is a shallow acceptor.", "A learned potential (PET-OMat) gave DFT its first guess, and found no other low minimum by pushing the atoms around this vacancy. Four further starting structures for DFT had a new bond between two of the vacancy's anions. Those gave no clearly lower form."]}, "run_times": {"this_property": ["The learned potential PET-OMat, relaxations of a supercell with a vacancy (71 atoms, 1 defect position): 45 s on 16 vCPUs (Intel Xeon).", "r²SCAN relaxation in a fixed cell, 11 runs (9 k-points): from 15 s (71 atoms, 4 steps) to 1.9 min (71 atoms, spin-polarised, 4 steps) on 16 vCPUs, summing to 12 min.", "r²SCAN single point, 22 runs (71 atoms, spin-polarised): from 23 s to 79 s (both of those: 9 k-points) on 16 vCPUs, summing to 20 min.", "r²SCAN single point, 2 runs (8 atoms): 8 s (81 k-points) and 22 s (243 k-points) on 4 vCPUs (AMD EPYC).", "Together these used 8.9 vCPU-hours.", "Its runs, timed or not, include those on the perfect crystal, but not any shared ones behind its element's energy."]}}